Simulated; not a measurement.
{"formula": "Nb2Cr2C3", "space_group": "C2/m", "property": "altermagnetism and spin splitting", "method": {"name": "r²SCAN", "program": "dft", "known_error": "Its classing of a given order agreed with a second analysis for all 137 antiferromagnets in our tests, so it is as sure as the calculated order and structure."}, "notes": ["In the calculated order, spins are opposed in all of the Cr–Cr pairs at 2.64 Å and in none at 3.09 Å. The real crystal's pattern can be another.", "The remaining notes are on the crystal's structure and ground state.", "r²SCAN can give a metal moments that are too large, or that the real one lacks, and can choose the wrong order."], "values": {"is_altermagnet": false, "largest_spin_moment_within_a_sphere_μB": 1.2}, "structure": {"cell": {"a": 10.358, "b": 3.085, "c": 5.13, "beta": 108.28}, "sites": [["Nb", "4i", 0.387, 0, 0.1561], ["Cr", "4i", 0.1542, 0, 0.3408], ["C", "2a", 0, 0, 0], ["C", "4i", 0.2456, 0, 0.7432]], "relaxed_in": "r²SCAN", "starting_structure": "a calculated one from the Alexandria database"}, "ground_state": {"method": "r²SCAN", "program": "dft", "energy_above_hull_meV_per_atom": 0, "magnetic_order": "antiferromagnetic"}, "notes_on_the_results": {"notes": ["It isn't an altermagnet, since a translation takes one spin's atoms to the other's, which makes the two spins' bands the same at every k-point. None of the orders that were searched is one."]}}